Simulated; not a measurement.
{"film": "amorphous Ga–Zn oxide (Ga:Zn = 1:2)", "defect": "one added H", "series": "Added H atoms in amorphous Ga–Zn oxide (Ga:Zn = 1:2), from site to site", "method": "Plane-wave PAW DFT in our DFT code, at the one k-point (¼, ¼, ¼) and at the film's own fixed lattice. r²SCAN found the structures, with the middle of a smooth cutoff at 330 eV in the searches and then at 540 eV. HSE06, DD-PBE0 and HISS are single points at those structures, at 510 eV. DD-PBE0 has 1/ε∞ = 0.302 of exact exchange, by the film's calculated ε∞, and HISS is a double range-separated hybrid. An even number of electrons was relaxed without spin, and then tested for a lower magnetic state in r²SCAN, but in the hybrids only at saddles with a narrow gap. \"HSE06, relaxed\" is no single point, but has each structure converged again in HSE06. At each charge DFT relaxed starting structures about the site, and for a full shell that stayed there a learned potential proposed more. The lowest form at the site was taken, which needn't be the lowest in the cell. Where hops were searched, it then settled, step by step, into any lower minimum that it reaches with its electrons kept, either over less than 0.2 eV or, if that minimum is no hop away, by a way no higher than its lowest hop. Values are for the settled form unless they say otherwise. H was searched throughout one sphere, of radius 3.5 Å about an O, so its forms lie at different places. At +1 it's a hydroxyl. At −1 it was searched as H⁻ on metal, and separately as a hydroxyl beside two electrons that metals trap within 4.2 Å of the H, and a level takes the lower of those in each method unless it says otherwise. That second search mostly began by drawing two metals together as the O between them made way. It had no learned potential, hops or settling, so how fast its form arises is unknown, and charge 0 wasn't started from it. A hop moves an O or H by over 1.5 Å to another site, or changes what an H is bonded to. It keeps any trapped electrons at every minimum and saddle on its way, and in r²SCAN has a barrier back of at least 0.15 eV. Its barrier is r²SCAN's highest saddle over the start, with no zero-point energy or correction for images. Where it has several, those within 0.1 eV of that one were tested too, and some lower ones, as where its prefactor is large. Its rate adds the waiting time over any of them that lengthens the wait by a quarter or more in some method. An untested one may still be the slowest. A rate is along that one way, and counts no time in any minimum but the start. A hop's end may fall further. A single hop may be undone, so these aren't the activation energies of diffusion. Climbing-image nudged elastic bands (NEBs) ran towards the likeliest neighbouring minima. A saddle was sought at each hump, and any that converged was relaxed down both sides, until saddles, or NEBs with no hump, joined the two ends, or a few rounds had run. The lowest hops found are given, with each sort of end in turn. Rates are from harmonic transition-state theory with quantum modes and no thermal expansion, times Skodje and Truhlar's tunnelling factor for a parabolic barrier. A prefactor is one saddle's rate divided by exp(−barrier/kT), so it includes the zero-point energy, which the barrier leaves out. Every method's rate has r²SCAN's prefactor, in which any other mode within 15 cm⁻¹ of zero counts as 15. The modes are the whole cell's, at the lower cutoff. Structures and charges are r²SCAN's. In, Ga and Zn count as bonded to O within 2.65, 2.35 and 2.5 Å, and to H within 2.45, 2.2 and 2.25. A bond to O is broken or made if it passes that by 0.15 Å on both sides. Coordinates are in Å from the O, the vacant site, the H or the middle of two H.", "film's_making": "The film is modelled by 7 cubic, periodic and stoichiometric cells of 156 atoms, with no surface and no hydrogen of their own. A learned potential cooled each from a melt, at 30 K/ps from 1,900 to 700 K, at no pressure. Most compositions were cooled more slowly, but those like this one then tend to crystallise. 1 more of this film's cells was dropped for beginning to crystallise. r²SCAN relaxed the cells to zero pressure, though a cube keeps a shear stress of about 1 GPa, and aged them: it put a vacancy (neutral, and +2) or a proton at each O, or a hydride beside each metal atom, relaxed, undid that and relaxed again, and kept any form that was over 0.04 eV lower with no O–O or metal–metal bond. A wider search can still find lower ones. A sputtered or ALD film isn't made so, and its structure may differ.", "known_errors": "At 34 sites r²SCAN's search was repeated with twice the effort and another seed. Of their 50 lowest barriers, 37 stayed within 0.05 eV. The rest moved by a median of 24%, and three several-fold, mostly as the defect began in another form. At the full cutoff and with opposite finite differences, 12 hops' r²SCAN prefactors moved by 0.08 of a decade (root mean square; 20%), but the harmonic approximation itself wasn't tested. Converged again in cells eight times as large, in r²SCAN at the lower cutoff, 61 barriers moved by 0.10 eV (root mean square; 12% of their mean), and most where the defect rearranges the film widely. Nine more had saddles whose filled level lay over r²SCAN's conduction edge or within 0.3 eV of it, and at least four of those ionised. Even with their electrons kept at the defect, the nine fell by 25% on average (17% in HSE06 at those structures), and two by over 75%. At the same structures, 31 r²SCAN barriers differed in VASP by 0.05 eV (root mean square; 6%). Against the RPA at the same structures, 36 barriers of defects with H were on average 12% lower in r²SCAN, and 7 to 8% in HSE06 and DD-PBE0, while HISS's scattered by 12%. For 24 of bare vacancies, the root mean square difference was 5% in HSE06 and DD-PBE0, 10% in r²SCAN and 14% in HISS. ", "lab_check": "We found no measurement of single hops in a film, or of H⁻'s, so only H⁺'s long-range diffusion was tested. For H⁺ in crystalline In₂O₃, HSE06's diffusivity at 450 °C was 6 times the measured one, within our bar of 30 times, but its activation energy was 44% (0.21 eV) too high, which misses our bar of 25%. In amorphous InGaZnO₄, HSE06's diffusivity (a geometric mean of eight cells) was off from four measured ones by a factor of 12 (from the logarithms' root mean square), within the bar of 30, being about 12 times too low at 100 °C and 19 times too high at 400. Its activation energy was 54% (0.44 eV) over the slope through those four, which misses the bar of 25%, and the other methods' were 46 to 68% over. The search was widened after the first comparison, in which HSE06 had a factor of 14 and 61%. The four are from one study, by way of a later paper's figure, of films rich in H whose ratio we took to be 1:1:1, and don't lie on one line: deuterium's slope up to 200 °C is 0.89 eV, and H's from 300 °C is 1.29. In crystalline ZnO, where we set no bar as measured slopes disagree, HSE06's diffusivity at 300 °C was about 85 times two measured ones, which traps may lower. Models of films' anneals and transistors' drift that were built on like calculations have missed their tests against measurements.", "cell": {"atoms": "Ga24 Zn48 O84", "side_Å": 12.45, "film's_density_g/cm³": 5.14}, "site": "cell 2, site 95, an O that was chosen at random, apart from its cell's others", "charges": [{"charge": "+1", "start": {"hydrogen_is": "a hydroxyl", "hydrogen": [{"nearest_O_Å": 0.97, "next_O_Å": 2.52, "between_those_O_Å": 3.15, "nearest_O's_metals": "Ga at 1.92 Å (4 O), Zn at 2.08 Å (4 O), Zn at 2.22 Å (5 O)", "Bader_charge_e": 0.59}]}, "search": "17 relaxations at neighbouring places, 18 NEBs and 22 saddles", "hops": [{"hop": "the proton moves to another O", "saddles_on_the_way": 1, "H_moves_Å": [1.43], "film's_change": {"furthest_move": "Zn by 0.31 Å"}, "saddle": {"its_unstable_mode_moves_most": "H", "hydrogen": [{"nearest_O_Å": 1.23, "next_O_Å": 1.25, "between_those_O_Å": 2.47, "nearest_O's_metals": "Ga at 1.89 Å (4 O), Ga at 1.91 Å (4 O)", "Bader_charge_e": 0.61}], "atoms_within_3.5_Å_of_the_moving_H_xyz": "H 0.00 0.00 0.00; O -0.37 0.89 0.77; O 0.62 -0.72 -0.82; Ga 2.05 -0.87 0.39; Ga -1.04 2.03 -0.57; Zn 1.56 0.87 -1.83; Ga 0.83 1.07 2.25; O 1.58 -0.59 2.16; O 2.70 0.88 -0.10; O -2.30 0.98 -1.39; O 0.58 2.48 -1.34; Zn 0.21 -2.46 -1.73; O 0.06 -2.87 1.09; Zn -3.18 -0.17 -0.11; O -2.73 -0.80 1.65; Zn -1.76 -2.44 1.51", "imaginary_wavenumber_cm⁻¹": 1014}, "end": {"hydrogen_is": "a hydroxyl", "hydrogen": [{"nearest_O_Å": 0.988, "next_O_Å": 1.94, "between_those_O_Å": 2.85, "nearest_O's_metals": "Ga at 1.93 Å (4 O), Ga at 1.98 Å (4 O)", "Bader_charge_e": 0.61}]}, "end_over_the_start_eV": {"r²SCAN": 0.32, "HSE06": 0.3, "DD-PBE0": 0.3, "HISS": 0.29, "HSE06, relaxed": 0.3}, "barrier_eV": {"r²SCAN": 0.51, "HSE06": 0.51, "DD-PBE0": 0.54, "HISS": 0.6, "HSE06, relaxed": 0.51}, "barrier's_range_across_methods": {"eV": 0.1, "percent_of_their_mean": 19}, "repeats": [{"method": "Exact exchange with RPA correlation in our DFT code, on r²SCAN's orbitals, with a screening cutoff of 200 eV and at the same k-point and structures. The program warns of so coarse a mesh, but in one InGaZnO₄ cell a 2×2×2 one moved a level and two barriers by under 0.01 eV (about 1% of a barrier).", "barrier_eV": 0.57}], "zero-point_change_eV": -0.13, "rates": {"100 °C": {"prefactor_THz": 440.0, "log10_of_the_rate_per_second": {"r²SCAN": 7.8, "HSE06": 7.8, "DD-PBE0": 7.4, "HISS": 6.5, "HSE06, relaxed": 7.8}, "range_in_decades": 1.3, "H's_rate_over_D's": 4.0}, "250 °C": {"prefactor_THz": 130.0, "log10_of_the_rate_per_second": {"r²SCAN": 9.2, "HSE06": 9.2, "DD-PBE0": 8.9, "HISS": 8.3, "HSE06, relaxed": 9.2}, "range_in_decades": 1.0, "H's_rate_over_D's": 2.9}, "400 °C": {"prefactor_THz": 68.0, "log10_of_the_rate_per_second": {"r²SCAN": 10.0, "HSE06": 10.0, "DD-PBE0": 9.8, "HISS": 9.3, "HSE06, relaxed": 10.0}, "range_in_decades": 0.7, "H's_rate_over_D's": 2.3}}}, {"hop": "the proton moves to another O", "saddles_on_the_way": 1, "H_moves_Å": [1.93], "film's_change": {"furthest_move": "Zn by 0.39 Å"}, "saddle": {"its_unstable_mode_moves_most": "H", "hydrogen": [{"nearest_O_Å": 1.184, "next_O_Å": 1.28, "between_those_O_Å": 2.45, "nearest_O's_metals": "Ga at 1.88 Å (4 O), Zn at 1.97 Å (4 O), Zn at 2.11 Å (4 O)", "Bader_charge_e": 0.61}], "atoms_within_3.5_Å_of_the_moving_H_xyz": "H 0.00 0.00 0.00; O -0.21 -0.78 0.86; O 0.45 0.79 -0.90; Ga 1.87 1.12 0.25; Zn 0.11 -0.69 -2.15; Zn -2.06 -0.46 1.46; Ga 0.30 -2.57 0.58; Zn 0.43 -0.10 2.75; O 1.33 1.46 1.99; O -1.73 -1.25 -1.96; O 0.93 -2.50 -1.21; O 2.92 -0.33 0.16; O -0.72 3.24 0.95", "imaginary_wavenumber_cm⁻¹": 783}, "end": {"hydrogen_is": "a hydroxyl", "hydrogen": [{"nearest_O_Å": 0.99, "next_O_Å": 1.82, "between_those_O_Å": 2.79, "nearest_O's_metals": "Ga at 1.91 Å (4 O), Zn at 2.01 Å (4 O), Zn at 2.19 Å (4 O)", "Bader_charge_e": 0.61}]}, "end_over_the_start_eV": {"r²SCAN": 0.4, "HSE06": 0.38, "DD-PBE0": 0.36, "HISS": 0.33, "HSE06, relaxed": 0.37}, "barrier_eV": {"r²SCAN": 0.59, "HSE06": 0.58, "DD-PBE0": 0.6, "HISS": 0.63, "HSE06, relaxed": 0.58}, "barrier's_range_across_methods": {"eV": 0.05, "percent_of_their_mean": 8}, "zero-point_change_eV": -0.12, "rates": {"100 °C": {"prefactor_THz": 400.0, "log10_of_the_rate_per_second": {"r²SCAN": 6.7, "HSE06": 6.8, "DD-PBE0": 6.6, "HISS": 6.1, "HSE06, relaxed": 6.7}, "range_in_decades": 0.6, "H's_rate_over_D's": 4.0}, "250 °C": {"prefactor_THz": 130.0, "log10_of_the_rate_per_second": {"r²SCAN": 8.5, "HSE06": 8.5, "DD-PBE0": 8.4, "HISS": 8.1, "HSE06, relaxed": 8.5}, "range_in_decades": 0.5, "H's_rate_over_D's": 2.8}, "400 °C": {"prefactor_THz": 70.0, "log10_of_the_rate_per_second": {"r²SCAN": 9.4, "HSE06": 9.5, "DD-PBE0": 9.4, "HISS": 9.1, "HSE06, relaxed": 9.5}, "range_in_decades": 0.4, "H's_rate_over_D's": 2.3}}}, {"hop": "the proton moves to another O", "saddles_on_the_way": 1, "H_moves_Å": [1.3], "film's_change": {"furthest_move": "O by 0.36 Å"}, "saddle": {"its_unstable_mode_moves_most": "H", "hydrogen": [{"nearest_O_Å": 1.234, "next_O_Å": 1.28, "between_those_O_Å": 2.51, "nearest_O's_metals": "Ga at 1.89 Å (4 O), Zn at 2.01 Å (4 O)", "Bader_charge_e": 0.61}], "atoms_within_3.5_Å_of_the_moving_H_xyz": "H 0.00 0.00 0.00; O -0.99 0.73 -0.09; O 1.13 -0.61 0.07; Ga -0.14 2.21 0.72; Zn 2.28 0.96 -0.73; Zn -2.38 -0.13 1.08; Zn 0.99 -2.44 -0.74; O 0.36 1.51 2.31; Ga 2.34 -0.75 1.52; O -1.30 -0.71 -2.60; O 1.42 2.65 -0.17; Ga -1.81 1.07 -2.27; O -0.81 -3.10 -0.63; Ga -2.04 -2.08 -1.52; O 1.89 0.99 -2.64; O -1.85 -0.62 2.86", "imaginary_wavenumber_cm⁻¹": 1123}, "end": {"hydrogen_is": "a hydroxyl", "hydrogen": [{"nearest_O_Å": 0.995, "next_O_Å": 1.93, "between_those_O_Å": 2.89, "nearest_O's_metals": "Ga at 1.93 Å (4 O), Zn at 2.04 Å (4 O)", "Bader_charge_e": 0.62}]}, "end_over_the_start_eV": {"r²SCAN": 0.46, "HSE06": 0.44, "DD-PBE0": 0.44, "HISS": 0.43, "HSE06, relaxed": 0.44}, "barrier_eV": {"r²SCAN": 0.66, "HSE06": 0.68, "DD-PBE0": 0.72, "HISS": 0.77, "HSE06, relaxed": 0.68}, "barrier's_range_across_methods": {"eV": 0.1, "percent_of_their_mean": 15}, "zero-point_change_eV": -0.13, "rates": {"100 °C": {"prefactor_THz": 700.0, "log10_of_the_rate_per_second": {"r²SCAN": 5.9, "HSE06": 5.7, "DD-PBE0": 5.2, "HISS": 4.5, "HSE06, relaxed": 5.7}, "range_in_decades": 1.4, "H's_rate_over_D's": 4.3}, "250 °C": {"prefactor_THz": 190.0, "log10_of_the_rate_per_second": {"r²SCAN": 7.9, "HSE06": 7.7, "DD-PBE0": 7.4, "HISS": 6.9, "HSE06, relaxed": 7.7}, "range_in_decades": 1.0, "H's_rate_over_D's": 3.0}, "400 °C": {"prefactor_THz": 93.0, "log10_of_the_rate_per_second": {"r²SCAN": 9.0, "HSE06": 8.9, "DD-PBE0": 8.6, "HISS": 8.2, "HSE06, relaxed": 8.9}, "range_in_decades": 0.8, "H's_rate_over_D's": 2.4}}}]}, {"charge": "−1", "start": {"hydrogen_is": "H on metal", "hydrogen": [{"nearest_O_Å": 2.539, "its_metals": "Zn at 1.69 Å (3 O), Zn at 1.72 Å (4 O)", "Bader_charge_e": -0.43}]}, "search": "22 relaxations at neighbouring places, 21 NEBs and 26 saddles", "ionising": "It can give electrons to the conduction band, as it becomes a hydroxyl. In r²SCAN the lowest such way found has its top 1.14 eV over the start. That is only an upper bound, and has no rate, since the band lies well over its true edge at this k-point.", "hops": [{"hop": "H moves among the metals", "saddles_on_the_way": 1, "H_moves_Å": [1.85], "film's_change": {"furthest_move": "O by 1.20 Å", "move_over_0.5_Å": "1 O", "bonds_broken": "1 Zn–O", "bonds_made": "2 Zn–O"}, "saddle": {"its_unstable_mode_moves_most": "H", "hydrogen": [{"nearest_O_Å": 2.28, "its_metals": "Zn at 1.69 Å (4 O), Zn at 1.79 Å (4 O)", "Bader_charge_e": -0.44}], "atoms_within_3.5_Å_of_the_moving_H_xyz": "H 0.00 0.00 0.00; Zn -0.03 0.36 1.65; Zn -0.68 -1.63 -0.34; O 0.21 -0.62 -2.18; O -1.27 -1.20 1.68; Zn 1.80 0.29 -1.70; O 2.02 -0.01 1.59; O -2.22 1.16 -1.04; Ga -1.11 0.61 -2.45; Zn -1.45 2.55 0.21; O -0.94 2.05 1.99; O 2.33 1.82 -0.73; Ga 2.19 -1.79 1.15; O 0.73 -2.89 0.83; O 2.78 -1.68 -0.67", "imaginary_wavenumber_cm⁻¹": 63}, "end": {"hydrogen_is": "H on metal", "hydrogen": [{"nearest_O_Å": 2.508, "its_metals": "Zn at 1.63 Å (3 O), Zn at 2.08 Å (4 O)", "Bader_charge_e": -0.45}]}, "end_over_the_start_eV": {"r²SCAN": 0.45, "HSE06": 0.43, "DD-PBE0": 0.41, "HISS": 0.41, "HSE06, relaxed": 0.43}, "barrier_eV": {"r²SCAN": 0.62, "HSE06": 0.63, "DD-PBE0": 0.64, "HISS": 0.66, "HSE06, relaxed": 0.69}, "barrier's_range_across_methods": {"eV": 0.07, "percent_of_their_mean": 11}, "repeats": [{"method": "Exact exchange with RPA correlation in our DFT code, on r²SCAN's orbitals, with a screening cutoff of 200 eV and at the same k-point and structures. The program warns of so coarse a mesh, but in one InGaZnO₄ cell a 2×2×2 one moved a level and two barriers by under 0.01 eV (about 1% of a barrier).", "barrier_eV": 0.69}], "zero-point_change_eV": -0.01, "rates": {"100 °C": {"prefactor_THz": 2.6, "log10_of_the_rate_per_second": {"r²SCAN": 4.1, "HSE06": 3.9, "DD-PBE0": 3.8, "HISS": 3.5, "HSE06, relaxed": 3.1}, "range_in_decades": 1.0, "H's_rate_over_D's": 1.2}, "250 °C": {"prefactor_THz": 2.5, "log10_of_the_rate_per_second": {"r²SCAN": 6.5, "HSE06": 6.3, "DD-PBE0": 6.3, "HISS": 6.1, "HSE06, relaxed": 5.8}, "range_in_decades": 0.7, "H's_rate_over_D's": 1.1}, "400 °C": {"prefactor_THz": 2.5, "log10_of_the_rate_per_second": {"r²SCAN": 7.8, "HSE06": 7.7, "DD-PBE0": 7.6, "HISS": 7.5, "HSE06, relaxed": 7.2}, "range_in_decades": 0.5, "H's_rate_over_D's": 1.1}}}, {"hop": "H moves among the metals", "saddles_on_the_way": 2, "at_the_highest": "a rearrangement on the way", "H_moves_Å": [3.4], "film's_change": {"furthest_move": "O by 0.99 Å", "move_over_0.5_Å": "1 O", "bonds_made": "1 Zn–O"}, "saddle": {"its_unstable_mode_moves_most": "H", "hydrogen": [{"nearest_O_Å": 2.268, "its_metals": "Ga at 1.61 Å (3 O), Zn at 1.89 Å (4 O), Zn at 1.93 Å (4 O)", "Bader_charge_e": -0.45}], "atoms_within_3.5_Å_of_the_moving_H_xyz": "H 0.00 0.00 0.00; Ga -1.45 -0.52 0.47; Zn 0.44 0.17 -1.83; Zn 1.36 -0.79 1.11; O -1.33 1.17 -1.42; O 2.17 -0.35 -0.81; O -0.47 -1.43 1.83; O 1.92 0.87 1.87; O -2.39 -1.40 -0.85; O -2.76 0.27 1.55; O -1.08 2.75 1.43; Ga -1.55 2.84 -0.56; O 0.24 -1.64 -2.84", "imaginary_wavenumber_cm⁻¹": 101}, "end": {"hydrogen_is": "H on metal", "hydrogen": [{"nearest_O_Å": 2.342, "its_metals": "Zn at 1.79 Å (4 O), Ga at 1.88 Å (4 O), Zn at 1.97 Å (4 O)", "Bader_charge_e": -0.49}]}, "end_over_the_start_eV": {"r²SCAN": 0.08, "HSE06": 0.08, "DD-PBE0": 0.08, "HISS": 0.13, "HSE06, relaxed": 0.08}, "barrier_eV": {"r²SCAN": 0.65, "HSE06": 0.7, "DD-PBE0": 0.73, "HISS": 0.83, "HSE06, relaxed": 0.7}, "barrier's_range_across_methods": {"eV": 0.18, "percent_of_their_mean": 25}, "zero-point_change_eV": -0.04, "other_saddles_that_slow_it": [{"over_r²SCAN's_highest_eV": {"r²SCAN": -0.06, "HSE06": -0.08, "DD-PBE0": -0.09, "HISS": -0.13}, "imaginary_wavenumber_cm⁻¹": 47, "zero-point_change_eV": -0.02, "prefactor_THz": {"100 °C": 4.8, "250 °C": 4.6, "400 °C": 4.6}}], "rates": {"100 °C": {"prefactor_THz": 11.0, "log10_of_the_rate_per_second": {"r²SCAN": 4.1, "HSE06": 3.5, "DD-PBE0": 3.1, "HISS": 1.8, "HSE06, relaxed": 3.5}, "range_in_decades": 2.3, "H's_rate_over_D's": 1.0}, "250 °C": {"prefactor_THz": 9.9, "log10_of_the_rate_per_second": {"r²SCAN": 6.5, "HSE06": 6.1, "DD-PBE0": 5.8, "HISS": 4.9, "HSE06, relaxed": 6.1}, "range_in_decades": 1.6, "H's_rate_over_D's": 1.0}, "400 °C": {"prefactor_THz": 9.6, "log10_of_the_rate_per_second": {"r²SCAN": 7.9, "HSE06": 7.6, "DD-PBE0": 7.4, "HISS": 6.7, "HSE06, relaxed": 7.5}, "range_in_decades": 1.2, "H's_rate_over_D's": 1.0}}, "notes": ["Its rates, and H's over D's (in r²SCAN), count the other saddle given too, while the barrier and the prefactor beside them are those of r²SCAN's highest alone. A height over it is from single points at both saddles, as the search left them, with spin tested only at a narrow gap. Relaxed HSE06 takes HSE06's."]}]}], "note_on_the_runs": "A run of rough relaxations has up to four, with the time of all and the steps of the longest.", "run_times": ["rough r²SCAN relaxations of a search, in our DFT code, 11 runs (157 atoms): 109 to 1,548 s each on 4 vCPUs (AMD EPYC, Intel Xeon).", "rough r²SCAN bands, with their saddles and descents, in our DFT code, 39 runs (157 atoms): 138 to 9,183 s each on 4 vCPUs (AMD EPYC, Intel Xeon).", "r²SCAN saddle search and single point, in our DFT code, 6 runs (157 atoms): 363 to 1,026 s each on 8 vCPUs (Intel Xeon).", "single points in HSE06, DD-PBE0, HISS, with the search for lower states, in our DFT code, 10 runs (157 atoms): 37 to 49 s each on one H100.", "HSE06 saddle search and single point, in our DFT code, 5 runs (157 atoms): 24 to 61 s each on one H100.", "r²SCAN relaxation and single point, in our DFT code, 5 runs (157 atoms): 177 to 707 s each on 8 vCPUs (AMD EPYC, Intel Xeon).", "HSE06 relaxation and single point, in our DFT code, 5 runs (157 atoms): 20 to 25 s each on one H100.", "the whole cell's rough r²SCAN force constants, by finite differences, in our DFT code, 8 runs (157 atoms): 150 to 176 s each on one H100.", "single point with r²SCAN, then the RPA, in our DFT code, 4 runs (157 atoms): 72 to 80 s each on one H100.", "single points in r²SCAN, HSE06, DD-PBE0, HISS, with the search for lower states, in our DFT code, 2 runs (157 atoms): 38 to 40 s each on one H100."]}